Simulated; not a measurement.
{"formula": "Gd2GeO5", "space_group": "C2/c", "property": "Mössbauer parameters", "of": {"nucleus": "155Gd"}, "method": {"name": "r²SCAN", "program": "dft", "known_error": "In our tests its isomer shifts missed 17 measured ones by 0.02 mm/s on average, of a range of 0.7."}, "notes": ["The parameters are for atoms at rest. Velocities are for the γ ray of 86.5 keV. The coupling is eQVzz, for the ground level's tabulated quadrupole moment Q of +1270 mb (Stone, IAEA, INDC(NDS)-0833, 2021). A site's number counts its element's sites in the structure's order.", "The isomer shift is against a source in SmPd₃, from the density at the nucleus by a straight line that is fitted to the measured shifts of 17 sites. Thirteen of those sites are in closely related silicides, and none is in an oxide. In our tests on three metals, Vzz was 0.4 to 1.6 times the measured one.", "Spin–orbit coupling is left out, which can move the gradients at and beside Gd. In our tests it moved some heavy elements' by next to nothing, and Bi's in Bi₂Se₃ by over half.", "The gradients are those of the magnetic state, whose order, uneven filling of the orbitals or slight distortion can give a site a gradient or an asymmetry that the structure's symmetry forbids.", "Where the asymmetry is near 1, the signs and Vzz's axis say little.", "The remaining notes are on the crystal's structure and ground state.", "The gap in r²SCAN is typically 20 to 30% too narrow, by our tests.", "r²SCAN can choose the wrong magnetic order, or give one to a crystal that really has none."], "structure": {"cell": {"a": 15.022, "b": 6.914, "c": 10.613, "beta": 121.88}, "sites": [["Gd", "8f", 0.0351, 0.2434, 0.4636], ["Gd", "8f", 0.1381, 0.1296, 0.8358], ["Ge", "8f", 0.1839, 0.4064, 0.3095], ["O", "8f", 0.0171, 0.0965, 0.8978], ["O", "8f", 0.0848, 0.4987, 0.6388], ["O", "8f", 0.1163, 0.2036, 0.3199], ["O", "8f", 0.198, 0.1513, 0.674], ["O", "8f", 0.203, 0.4299, 0.9473]], "relaxed_in": "r²SCAN", "starting_structure": "a calculated one from the Open Quantum Materials Database"}, "values": {"sites": {"Gd1": {"isomer_shift_mm_per_s": 0.55, "quadrupole_coupling_mm_per_s": 7.39, "Vzz_1e21_V_per_m2": 16.8, "asymmetry": 0.35, "Vzz_axis": "at 56° to its shortest bond (to O)"}, "Gd2": {"isomer_shift_mm_per_s": 0.51, "quadrupole_coupling_mm_per_s": 7.64, "Vzz_1e21_V_per_m2": 17.4, "asymmetry": 0.87, "Vzz_axis": "at 83° to its shortest bond (to O)"}}, "mean_isomer_shift_mm_per_s": 0.53}, "ground_state": {"method": "r²SCAN", "program": "dft", "energy_above_hull_meV_per_atom": 0, "magnetic_order": "antiferromagnetic"}, "notes_on_the_results": {"notes": ["No hyperfine field is given, since in our tests at Eu and Gd its contact part was 3 to 8 times the whole measured field."]}, "run_times": {"this_property": ["r²SCAN single point with electric field gradients (32 atoms, 100 k-points, spin-polarised): 2.5 min on 16 vCPUs (AMD EPYC)."]}}